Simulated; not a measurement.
{"formula": "Sr3Al4Si2", "space_group": "C2/m", "property": "optical response and colour of a metal", "method": {"name": "r²SCAN", "program": "dft", "known_error": "In our tests on 21 metals, its reflectance near 633 nm missed the measured one by 4 percentage points in the median, but by 19 to 28 in copper, TiN and AuAl₂, and in an earlier test by 38 in VN."}, "notes": ["The spectrum is that of independent particles, without local fields or spin–orbit coupling. The free electrons' damping isn't calculated, but taken as 0.1 eV. The transitions between bands are smeared by 0.1 eV, and their lifetimes, which would smooth peaks and dips, are left out.", "A reflectance is a flat surface's at normal incidence, and the colour is that of its mirror reflection in daylight. They and ε are means over polarisations. The film is free-standing and has that mean ε, and the sunlight is AM1.5G. The sphere is far smaller than the wavelength, and a value for a range is a mean over photon energy.", "The lowest plasmon is taken as the first energy at which ε₁ rises through zero with an ε₂ under 2, or under 5 if that zero is sharp. The strongest peak of energy loss can lie far higher. Over 8 eV ε₁ often grazes zero, so the plasmon can be many eV wide, and another zero could have counted. Its energy hasn't been tested against measurement."], "structure": {"cell": {"a": 12.201, "b": 4.332, "c": 8.911, "beta": 95.47}, "sites": [["Sr", "2a", 0, 0, 0], ["Sr", "4i", 0.3315, 0, 0.3354], ["Al", "4i", 0.0527, 0, 0.3832], ["Al", "4i", 0.2739, 0, 0.9385], ["Si", "4i", 0.3865, 0, 0.7211]], "relaxed_in": "r²SCAN", "starting_structure": "a calculated one from the Alexandria database"}, "values": {"unscreened_plasma_energy_of_free_electrons_eV": 2.8, "least_unscreened_plasma_energy_over_polarisations_eV": 2.38, "polarisation_of_plasmon_and_onset": "in the direction in which the crystal conducts best", "lowest_plasmon_eV": 12.17, "interband_onset_eV": null, "reflectance_percent": {"450 nm": 43, "550 nm": 43, "633 nm": 41, "650 nm": 40}, "permittivity_at_633_nm": {"ε1": 11, "ε2": 14}, "interband_ε2": {"0.5 eV": 16, "0.75 eV": 11, "1 eV": 10, "1.25 eV": 7.1, "1.5 eV": 7.5, "2 eV": 14, "3 eV": 14, "5 eV": 5.4}, "colour_CIELAB": {"L*": 71, "a*": 0, "b*": 0, "C*": 0}, "sunlight_absorbed_by_an_opaque_piece_percent": 59, "daylight_through_a_10_nm_film_percent": 29, "width_of_hyperbolic_range_eV": 0.0, "absorption_of_a_small_sphere_in_water_um2_per_um3": {"400 to 700 nm": 12, "700 to 1350 nm": 6.3}, "mean_interband_ε2_from_800_to_2500_nm": 9.6}, "ground_state": {"method": "r²SCAN", "program": "dft", "energy_above_hull_meV_per_atom": 8, "magnetic_order": "none"}, "notes_on_the_results": {"notes": ["The free electrons' plasma energy is 2.80 eV (3.2 along b, 2.8 at 38° from a and 2.4 at 44° from c). The plasmon is given for light polarised in the direction in which the crystal conducts best. That polarisation's ε₁ first rises through zero at 0.86 eV, but with an ε₂ of 10 that is too damped to count as a plasmon. The lowest zero that is sharp, or has little loss, is the plasmon at 12.17 eV.", "Up to 8 eV, the mean ε₂ of the transitions between bands has a local peak of 16 at 2.2 eV. For light polarised in the direction in which the crystal conducts best, the ε₂ of the transitions between bands is already over 1 at 0.3 eV, the lowest energy that is looked at, so no onset is given. A clear window, in which it stays under 1 just above the plasmon, is looked for only where the plasmon lies under 5 eV.", "At 633 nm, by axis, ε is 6.1 + 7.6i at 32° from a, 13 + 18i at 26° from c and 13 + 15i along b. Depending on the polarisation, the reflectance runs from 31 to 47%, a contrast of 17 points by the unrounded values.", "Between 0.5 and 5 eV, a small sphere of it in water absorbs with its most prominent peak at 1.12 eV, where its cross-section for each volume is 7.6 μm² per μm³ and ε is 0.84 + 10i for the polarisation that absorbs most. By 5 eV that cross-section has risen further, to 95. The sphere's plasmon needs ε₁ near −3.5 and a small ε₂.", "From 3.13 eV to 4.74 eV, ε₁ is negative for one polarisation and positive for another, and that is the widest of several such stretches. But to count as hyperbolic it has to be larger in size than ε₂ in both, and no such range is 0.05 eV wide. Within that stretch it comes nearest at 3.72 eV, where ε is −7.0 + 14i at 33° from c and 4.3 + 8.9i at 39° from a."]}, "run_times": {"this_property": ["r²SCAN single point with independent-particle optics (9 atoms, 240 k-points, 107 bands, k·p interpolation between the k-points): 76 s on 4 vCPUs (AMD EPYC)."]}}